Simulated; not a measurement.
{"formula": "ZrRh6In5", "space_group": "Cmmm", "property": "electric field gradients and quadrupole couplings", "method": {"name": "r²SCAN", "program": "dft", "known_error": "In our tests on 74 crystals, 83 quadrupole couplings of various elements lay typically 10% from the measured ones, and within 25% four times in five, though small ones can be far off."}, "notes": ["The gradients are for atoms at rest. Vzz is the tensor's principal value of largest size. A coupling is the size of eQVzz/h, for the isotope's tabulated quadrupole moment Q (Stone, IAEA, INDC(NDS)-0833, 2021). A site's number counts its element's sites in the structure's order.", "Spin–orbit coupling is left out, which can move the gradients at and beside In. In our tests it moved some heavy elements' by next to nothing, and Bi's in Bi₂Se₃ by over half."], "caution": "Some of these results are doubtful; see the notes after them.", "values": {"sites": {"Zr": {"Vzz_1e21_V_per_m2": -0.33, "asymmetry": 0.86, "isotope": "91Zr", "quadrupole_coupling_size_MHz": 1.39, "highest_NQR_line_MHz": 0.375}, "Rh1": {"Vzz_1e21_V_per_m2": -2.79, "asymmetry": 0.25}, "Rh2": {"Vzz_1e21_V_per_m2": 3.5, "asymmetry": 0.24}, "In1": {"Vzz_1e21_V_per_m2": -5.55, "asymmetry": 0.29, "Vzz_axis": "along c", "isotope": "115In", "quadrupole_coupling_size_MHz": 104, "highest_NQR_line_MHz": 17.2}, "In2": {"Vzz_1e21_V_per_m2": 0.31, "asymmetry": 0.92, "Vzz_axis": "along b", "isotope": "115In", "quadrupole_coupling_size_MHz": 5.86, "highest_NQR_line_MHz": 0.907}, "In3": {"Vzz_1e21_V_per_m2": -2.4, "asymmetry": 0.18, "Vzz_axis": "along c", "isotope": "115In", "quadrupole_coupling_size_MHz": 44.7, "highest_NQR_line_MHz": 7.44}}}, "structure": {"cell": {"a": 4.419, "b": 13.262, "c": 6.801}, "sites": [["Zr", "2a", 0, 0, 0], ["Rh", "4l", 0, 0.5, 0.2493], ["Rh", "8n", 0, 0.1663, 0.2494], ["In", "2d", 0, 0, 0.5], ["In", "4i", 0, 0.3335, 0], ["In", "4j", 0, 0.3343, 0.5]], "relaxed_in": "r²SCAN", "starting_structure": "a calculated one from the Alexandria database"}, "ground_state": {"method": "r²SCAN", "program": "dft", "energy_above_hull_meV_per_atom": 0, "magnetic_order": "none"}, "notes_on_the_results": {"notes": ["At In2, a coarser mesh of k-points changes the gradient by 12%.", "By Löwdin's projections, In1's p orbital along the axis of Vzz holds 0.80 electrons, and the two across it 0.68 each on average; In2's p orbital along the axis of Vzz holds 0.74 electrons, and the two across it 0.73 each on average; In3's p orbital along the axis of Vzz holds 0.74 electrons, and the two across it 0.70 each on average. These counts move charge from anions to cations, so they compare only between sites with like neighbours, and to about 0.03 electron. In our tests an imbalance of under 0.2 electron followed the gradient poorly.", "At Zr, Rh1 and Rh2, a coarser mesh of k-points may change the gradient by up to a quarter, or by 0.04 × 10²¹ V/m² where it is small.", "Where the asymmetry is near 1, Vzz's sign and axis say little."]}, "run_times": {"this_property": ["r²SCAN single point with electric field gradients (12 atoms, 900 k-points): 17 s on 16 vCPUs (AMD EPYC).", "r²SCAN single point with electric field gradients (12 atoms, 432 k-points): 34 s on 4 vCPUs (AMD EPYC).", "r²SCAN single point (12 atoms, 432 k-points): 49 s on 4 vCPUs (AMD EPYC).", "Together these used 10 vCPU-minutes."]}}